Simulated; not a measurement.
{"formula": "Sc2Pt4Al3", "space_group": "Cmce", "property": "optical response and colour of a metal", "method": {"name": "r²SCAN", "program": "dft", "known_error": "In our tests on 21 metals, its reflectance near 633 nm missed the measured one by 4 percentage points in the median, but by 19 to 28 in copper, TiN and AuAl₂, and in an earlier test by 38 in VN."}, "notes": ["The spectrum is that of independent particles, without local fields or spin–orbit coupling. The free electrons' damping isn't calculated, but taken as 0.1 eV. The transitions between bands are smeared by 0.1 eV, and their lifetimes, which would smooth peaks and dips, are left out.", "A reflectance is a flat surface's at normal incidence, and the colour is that of its mirror reflection in daylight. They and ε are means over polarisations. The film is free-standing and has that mean ε, and the sunlight is AM1.5G. The sphere is far smaller than the wavelength, and a value for a range is a mean over photon energy. The dip is the lowest clear local minimum from 390 to 750 nm, and its place is only rough.", "The lowest plasmon is taken as the first energy at which ε₁ rises through zero with an ε₂ under 2, or under 5 if that zero is sharp. The strongest peak of energy loss can lie far higher. Over 8 eV ε₁ often grazes zero, so the plasmon can be many eV wide, and another zero could have counted. Its energy hasn't been tested against measurement."], "structure": {"cell": {"a": 5.43, "b": 14.726, "c": 7.443}, "sites": [["Sc", "8f", 0, 0.1014, 0.4057], ["Pt", "8e", 0.25, 0.4397, 0.25], ["Pt", "8f", 0, 0.1797, 0.0273], ["Al", "4a", 0, 0, 0], ["Al", "8e", 0.25, 0.2679, 0.25]], "relaxed_in": "r²SCAN", "starting_structure": "a calculated one from the Alexandria database"}, "values": {"unscreened_plasma_energy_of_free_electrons_eV": 3.13, "least_unscreened_plasma_energy_over_polarisations_eV": 2.71, "polarisation_of_plasmon_and_onset": "along b", "lowest_plasmon_eV": 17.3, "interband_onset_eV": null, "reflectance_percent": {"450 nm": 43, "550 nm": 49, "633 nm": 56, "650 nm": 57}, "permittivity_at_633_nm": {"ε1": -2.2, "ε2": 17}, "dip_in_reflectance": {"wavelength_nm": 430, "reflectance_percent": 41}, "interband_ε2": {"0.5 eV": 61, "0.75 eV": 60, "1 eV": 37, "1.25 eV": 28, "1.5 eV": 24, "2 eV": 17, "3 eV": 12, "5 eV": 8.4}, "plasmonic_quality_−ε1/ε2_at_633_nm": 0.13, "colour_CIELAB": {"L*": 76, "a*": 2, "b*": 7, "C*": 8}, "sunlight_absorbed_by_an_opaque_piece_percent": 43, "daylight_through_a_10_nm_film_percent": 29, "width_of_hyperbolic_range_eV": 0.0, "absorption_of_a_small_sphere_in_water_um2_per_um3": {"400 to 700 nm": 17, "700 to 1350 nm": 5.3}, "mean_interband_ε2_from_800_to_2500_nm": 41}, "ground_state": {"method": "r²SCAN", "program": "dft", "energy_above_hull_meV_per_atom": 31, "magnetic_order": "none"}, "notes_on_the_results": {"notes": ["The free electrons' plasma energy is 3.13 eV (2.7 along a, 3.6 along b and 3.1 along c). The plasmon is given for light polarised along b, where the crystal conducts best. That polarisation's ε₁ first rises through zero at 2.66 eV, but with an ε₂ of 9.5 that is too damped to count as a plasmon. The lowest zero that is sharp, or has little loss, is the plasmon at 17.30 eV.", "For light polarised along b, the ε₂ of the transitions between bands is already over 1 at 0.3 eV, the lowest energy that is looked at, so no onset is given. A clear window, in which it stays under 1 just above the plasmon, is looked for only where the plasmon lies under 5 eV.", "At 633 nm, by axis, ε is 3.8 + 23i along a, −6.9 + 14i along b and −3.5 + 15i along c. Depending on the polarisation, it reflects 54% along a, 60% along b and 54% along c, a contrast of 6 points.", "The absorption of a small sphere of it in water has no strong, clear peak between 0.5 and 5 eV, but rises to 60 μm² per μm³ by 5 eV. The sphere's plasmon needs ε₁ near −3.5 and a small ε₂.", "From 1.03 eV to 4.38 eV, ε₁ is negative for one polarisation and positive for another, and that is the widest of several such stretches. But to count as hyperbolic it has to be larger in size than ε₂ in both, and no such range is 0.05 eV wide. Within that stretch it comes nearest at 1.72 eV, where ε is 8.2 + 22i along a, −8.9 + 22i along b and −4.0 + 18i along c."]}, "run_times": {"this_property": ["r²SCAN single point with independent-particle optics (18 atoms, 216 k-points, 108-point k-mesh for the optics, 254 bands, k·p interpolation between the k-points): 77 s on 16 vCPUs (AMD EPYC)."]}}